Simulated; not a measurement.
{"formula": "Y2Ni2Rh5Zn", "space_group": "P4/mbm", "property": "orbital make-up of the electronic states", "method": {"name": "r²SCAN, with Löwdin's projections of the states", "program": "our DFT code", "known_error": "In our tests on 61 crystals, our DFT code and VASP agreed within 0.05 eV on a centre and 1 point on a share nine times in ten, but another choice of orbitals often changes a share by 10 to 60% of itself, and typically moves a centre by 0.1 eV, or by 0.3 for an early metal's d and 0.7 for a metal's p."}, "notes": ["Our DFT code projects the states on free atoms' orbitals, made orthogonal by Löwdin's method, and our own script averages over energy, so counts and shares are approximate.", "A shell's centre is the mean energy of the middle 80% of its filled states, over all its element's atoms, and its marks are the means around their 10% and 90% points. Its count includes its share of the bonds, so a formally empty shell has one too.", "In our tests against measurement (in arXiv:1505.05245 and arXiv:2007.11150), r²SCAN put the d states of Zn and Cd 1.6 to 3.2 eV too high.", "Energies are from the Fermi level, and states are counted down to −12 eV, or −17 for Y 4d and Zn 3d. A shell may have gaps between its marks, so its centre is a mean and needn't be a level. Weight in a distant band can pull a mark far out, and the centre too.", "Densities of states are of both spins, and are converged to about 5%, except beside narrow peaks and in dips. Those at the Fermi level are averaged over about 0.1 eV, so beside a steep edge they take in its tail.", "The rest of the states lies in shells that aren't named, such as most elements' outer s, or in no orbital, as between the atoms. Most metals' empty p shells aren't projected on, so their neighbours' counts and shares take in part of that weight.", "The d shell of Y is wide enough to take in part of the neighbours' states, so its weight in the filled states and at the Fermi level can be too high."], "values": {"filled_shells": {"Y 4d": {"electrons_per_atom": 2.1, "centre_eV": -2.71, "lower_mark_eV": -4.7, "upper_mark_eV": -0.7}, "Ni 3d": {"electrons_per_atom": 8.8, "centre_eV": -2.01, "lower_mark_eV": -3.8, "upper_mark_eV": -0.6}, "Rh 4d": {"electrons_per_atom": 8.4, "centre_eV": -2.38, "lower_mark_eV": -4.2, "upper_mark_eV": -0.6}, "Zn 3d": {"electrons_per_atom": 10.0, "centre_eV": -6.98, "lower_mark_eV": -7.0, "upper_mark_eV": -6.7}}, "states_at_the_fermi_level_per_eV_per_atom": 0.76, "mean_states_per_eV_per_atom_in_ranges_from_the_fermi_level": {"−1.5 to 0 eV": 1.44, "−0.3 to 0 eV": 0.88, "0 to 0.3 eV": 0.82, "0 to 1.5 eV": 0.52}, "shares_at_the_fermi_level_percent": {"Rh 4d": 57, "Ni 3d": 23, "Y 4d": 6, "the rest": 14}, "states_at_the_fermi_level_per_eV_per_atom_of_its_element": {"Y 4d": 0.23, "Ni 3d": 0.86, "Rh 4d": 0.87, "Zn 3d": 0.025}}, "structure": {"cell": {"a": 9.057, "c": 3.796}, "sites": [["Y", "4g", 0.1751, 0.6751, 0], ["Ni", "4g", 0.3765, 0.8765, 0], ["Rh", "2c", 0, 0.5, 0.5], ["Rh", "8j", 0.0661, 0.2052, 0.5], ["Zn", "2a", 0, 0, 0]], "relaxed_in": "r²SCAN", "starting_structure": "a calculated one from the Alexandria database"}, "ground_state": {"method": "r²SCAN", "program": "our DFT code", "energy_above_hull_meV_per_atom": 84, "magnetic_order": "none"}, "notes_on_the_results": {"notes": ["Within 1.5 eV of the Fermi level the density of states, per eV and atom and averaged over about 0.1 eV, is highest (1.78) at −1.30 eV. Within 1.5 eV of the Fermi level it is lowest (0.19) at +1.35 eV."]}, "run_times": {"this_property": ["Our DFT code, r²SCAN single point with density of states (20 atoms, 144 k-points, 1,088-point k-mesh for the density of states): 88 s on 16 vCPUs (Intel Xeon)."]}}